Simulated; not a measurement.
{"formula": "CaFeAgP", "space_group": "P4/nmm", "property": "Bader charges", "method": {"name": "r²SCAN, with Bader's analysis of the density", "program": "our DFT code", "known_error": "In our tests on over 100 crystals, our DFT code's and VASP's mean charges of an element differed by 0.01 e in the median, and by about 0.3 e at most, in perchlorates, where our DFT code's match a calculation with all the electrons."}, "notes": ["A Bader charge is not an oxidation state: in a salt it's usually smaller, and in an alloy it also counts how the atoms share the space.", "Our own script averages the atoms' charges, and gives any maximum of the density on a bond between two like atoms of a non-metal or metalloid to those atoms.", "Electrons between the atoms, as in an electride, count as an atom's unless the density has a maximum there.", "The remaining notes are on the crystal's structure and ground state.", "r²SCAN puts the magnetic metals Cr, Fe and Co too low in energy beside many of their compounds, so one that has been made can seem unstable, most of all where that element is among its competing phases.", "In square sheets of Fe in tetrahedra, r²SCAN gives moments that are too large, and often a gap. Real crystals with such sheets are mostly metals, with smaller moments or, as in FeSe and LiFeAs, no magnetic order.", "r²SCAN can give a metal moments that are too large, or that the real one lacks, and can choose the wrong order."], "caution": "The crystal's structure or ground state is in some doubt; see the notes after the results.", "values": {"mean_charges_e": {"Ca": 1.41, "Fe": 0.41, "Ag": -0.46, "P": -1.36}, "mean_basin_volumes_Å3": {"Ca": 14.2, "Fe": 11.8, "Ag": 25.7, "P": 24.5}}, "structure": {"origin_choice": 2, "cell": {"a": 3.805, "c": 10.518}, "sites": [["Ca", "2c", 0.25, 0.25, 0.249], ["Fe", "2a", 0.75, 0.25, 0], ["Ag", "2b", 0.75, 0.25, 0.5], ["P", "2c", 0.25, 0.25, 0.8759]], "relaxed_in": "r²SCAN", "starting_structure": "a calculated one from the Alexandria database"}, "ground_state": {"method": "r²SCAN", "program": "our DFT code", "energy_above_hull_meV_per_atom": 102, "magnetic_order": "antiferromagnetic"}, "notes_on_the_results": {"notes": ["The remaining notes are on the crystal's structure and ground state.", "In its magnetic order, a distortion strains the crystal by up to 0.9%, which is averaged out in the structure that is given."]}, "run_times": {"this_property": ["Our DFT code, r²SCAN single point with Bader charges (16 atoms, 400 k-points, spin-polarised): 45 s on 16 vCPUs (AMD EPYC)."]}}